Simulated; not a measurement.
{"formula": "LaSeF", "space_group": "P6_3/mmc", "property": "lattice thermal conductivity", "of": {"temperature_K": 300}, "method": {"name": "the phonons' Boltzmann equation with three-phonon, four-phonon and isotope scattering, and wave-like tunnelling between branches, on forces from r²SCAN", "program": "The DFT code, phono3py 4.13 and FourPhonon 1.3, with our own scripts for the force constants", "known_error": "In our test of r²SCAN near 300 K on 44 crystals that are bonded in three dimensions, it lay typically 13% above single crystals' measured values and 50% above polycrystals', and one in ten was off by a factor of 2."}, "notes": ["The crystal is taken as perfectly ordered, and any mixing of its elements on one kind of site, as in a solid solution, would usually lower the conductivity, and greatly if their masses differ widely.", "The conductivity is a mean over directions, for the perfect lattice as it is at 0 K, whether or not that survives to this temperature.", "The force constants were fitted to the forces in 92 randomly displaced supercells, with Born charges found by perturbation theory with r²SCAN.", "The strongest bonds set the cubic forces' share, which says little of a loosely held atom.", "The carriers' medians are weighted by the heat that each mode carries, and that of the free path needn't be the product of the other two. These medians follow whichever modes still carry the heat, so more scattering can raise them.", "Branches are counted from the lowest at each wavevector.", "The phonons' mesh has 2,025 wavevectors, and a listed mode's share of the heat is that of all its equivalent wavevectors together. The modes nearest Γ also stand for the longer waves that the mesh misses, so their shares, and those of the lowest frequencies, depend on the mesh.", "Tunnelling between branches is in the conductivity, and is left out of the shares of the heat and of the medians.", "The grains' walls are taken to scatter every phonon. The values by axis within one grain have the bulk crystal's tunnelling.", "Wavevectors q are in the reciprocal axes of the conventional cell.", "The remaining notes are on the crystal's structure and ground state.", "The gap in r²SCAN is typically 20 to 30% too narrow, by our tests."], "caution": "The crystal's structure or ground state is in some doubt; see the notes after the results.", "structure": {"cell": {"a": 4.223, "c": 8.247}, "sites": [["La", "2c", "1/3", "2/3", 0.25], ["Se", "2a", 0, 0, 0], ["F", "2d", "1/3", "2/3", 0.75]], "relaxed_in": "r²SCAN", "starting_structure": "a calculated one from the Materials Project"}, "values": {"conductivity_W_per_m_K": 5.2, "conductivity_by_axis_W_per_m_K": {"a": 5.3, "b": 5.3, "c": 4.9}, "isotopically_pure_conductivity_W_per_m_K": 5.3, "conductivity_in_100_nm_grains_W_per_m_K": 4.1, "conductivity_by_axis_within_one_100_nm_grain_W_per_m_K": {"a": 4.2, "b": 4.2, "c": 3.8}, "frequency_below_which_heat_is_carried_in_100_nm_grains_cm-1": {"50%": 81, "90%": 136}, "percent_of_heat_by_the_lowest_three_branches_in_100_nm_grains": 50, "lattice_thermal_diffusivity_mm2_per_s": 2.8, "isochoric_heat_capacity_MJ_per_m3_K": 1.83, "heat_carriers": {"median_free_path_nm": 19, "median_speed_km_per_s": 2.2, "median_lifetime_ps": 9.2, "percent_of_heat_capacity_that_carries_half_the_heat": 4.1}, "frequency_below_which_heat_is_carried_cm-1": {"50%": 78, "90%": 128}, "percent_of_heat_by_frequency_cm-1": {"0 to 20": 4, "20 to 40": 12, "40 to 60": 14, "60 to 80": 24, "80 to 100": 21, "100 to 120": 12, "120 to 140": 6, "140 to 160": 2, "160 to 180": 2, "over 180": 3}, "percent_of_heat_by_branch": {"1": 14, "2": 18, "3": 23, "4": 12, "5": 13, "6": 4, "7 to 18": 15}, "modes_that_carry_the_most_heat": [{"branch": 3, "at": "q = (1/15, 0, 0)", "equivalent_wavevectors": 6, "frequency_cm-1": 31, "speed_km_per_s": 5.1, "lifetime_ps": 38, "percent_of_heat": 3.6}, {"branch": 3, "at": "q = (1/15, 0, 1/9)", "equivalent_wavevectors": 12, "frequency_cm-1": 37, "speed_km_per_s": 4.8, "lifetime_ps": 16, "percent_of_heat": 2.2}, {"branch": 2, "at": "q = (1/15, 0, 1/9)", "equivalent_wavevectors": 12, "frequency_cm-1": 21, "speed_km_per_s": 2.7, "lifetime_ps": 31, "percent_of_heat": 1.3}, {"branch": 3, "at": "q = (0, 0, 1/9)", "equivalent_wavevectors": 2, "frequency_cm-1": 20, "speed_km_per_s": 4.4, "lifetime_ps": 72, "percent_of_heat": 1.3}, {"branch": 3, "at": "q = (2/15, 0, 1/9)", "equivalent_wavevectors": 12, "frequency_cm-1": 63, "speed_km_per_s": 4.5, "lifetime_ps": 12, "percent_of_heat": 1.1}, {"branch": 3, "at": "q = (1/15, 1/15, 1/9)", "equivalent_wavevectors": 12, "frequency_cm-1": 56, "speed_km_per_s": 4.5, "lifetime_ps": 11, "percent_of_heat": 1.1}, {"branch": 3, "at": "q = (1/15, 0, 2/9)", "equivalent_wavevectors": 12, "frequency_cm-1": 49, "speed_km_per_s": 4.3, "lifetime_ps": 12, "percent_of_heat": 1.0}, {"branch": 5, "at": "q = (1/15, 0, 4/9)", "equivalent_wavevectors": 12, "frequency_cm-1": 79, "speed_km_per_s": 3.6, "lifetime_ps": 17, "percent_of_heat": 0.9}], "heat_capacity_weighted_anharmonic_linewidth_percent_of_frequency": 1.3, "cubic_forces_at_classical_thermal_displacements_percent_of_harmonic": 15, "four_phonon_percent_of_heat_carrying_phonons_scattering": 14, "tunnelling_percent_of_conductivity": 2}, "ground_state": {"method": "r²SCAN", "program": "dft", "energy_above_hull_meV_per_atom": 0, "magnetic_order": "none"}, "notes_on_the_results": {"notes": ["The conductivity would be 19% higher without four-phonon scattering, and 1% lower in the relaxation-time approximation.", "Our own correction for the longest sound waves, which phono3py's mesh samples poorly, gives 5% of the conductivity.", "By the fitted force constants, the lowest optical mode at Γ is 78 cm⁻¹, moving the atoms mostly perpendicular to c, with 94% of its kinetic energy on La; and the lowest mode of the waves that double the cell, at A, is 51 cm⁻¹, moving the atoms mostly perpendicular to c, with 67% of its kinetic energy on La and 26% on Se.", "A separate calculation of its harmonic spectrum, by frozen waves, found no imaginary mode at its own wavevectors.", "The remaining notes are on the crystal's structure and ground state.", "Only estimates put some other structures of this formula higher, so one may still be lower. They rest partly on a stored DFT result in the DFT code's r²SCAN+D4, shifted by a fit to the scale of the DFT code's r²SCAN, and partly on structures that a learned potential relaxed, and DFT didn't."]}, "run_times": {"this_property": ["Drawing of randomly displaced supercells: 1 s on 4 vCPUs (Intel Xeon).", "r²SCAN single point, 96 runs: from 9 s (18 atoms, 2×2×2 k-mesh) to 31 s (30 atoms, 12 k-points) on 4 vCPUs (AMD EPYC), summing to 24 min.", "r²SCAN DFPT permittivity and Born charges with their ground state (6 atoms, 196 k-points, further k-points of its own for the field's response): 30 s on 4 vCPUs (AMD EPYC).", "phono3py and FourPhonon, phonon Boltzmann transport with three-phonon scattering and randomly sampled four-phonon processes, after a fit of force constants to given forces (6 atoms, 2,025 three-phonon q-points): 2.5 min on 16 vCPUs (AMD EPYC).", "Together these used 2.3 vCPU-hours."]}}